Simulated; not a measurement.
{"material": "amorphous Y₀.₉Be₀.₁O₁.₄₅ on GaN", "family": "amorphous insulators on GaN and silicon carbide", "design": {"channel": "GaN", "host": "Y", "guest": "Be", "share": 0.1, "nitrogen": 0}, "what": "one cell of amorphous Y₀.₉Be₀.₁O₁.₄₅", "formula": "Be4Y36O58", "method": "Quenched from the melt with the learned potential PET-MAD, which also gave the vibrations, and relaxed with its cell in r²SCAN (our DFT code). The gap with vibrations is from one snapshot, so its difference from the gap at rest is noisy. A gap is at Γ. It passes over one filled level for every 20 anions, and up to as many empty ones that are spread over fewer than ten atoms. The optical permittivity is from r²SCAN in VASP.", "check_against_measurements": {"summary": "Barriers for holes were compared with 18 photoemission values from three groups, mostly of simple oxides on GaN. A change of insulator within one group's values was 0.63 eV off, against 1.03 eV for predicting no change, but among the metal oxides alone it was hardly better than predicting no change. Barriers for electrons failed the same check (1.6 eV off, no better than no change), and oxynitrides, the interface's own dipole and the other properties are unchecked.", "properties": {"barrier for holes": {"bar": "missed, with an error in a change of 0.63 eV, where 0.5 was allowed and predicting no change gives 1.03", "least_change_taken_as_resolved": "0.65 eV"}}, "failed": {"barrier for electrons": "an error in a change of 1.63 eV, against a bar of 0.50 and 1.60 for predicting no change"}}, "known_limit": "Against 12 measured cases on GaN and SiC, ten of this method's conduction edges were within about 0.8 eV, as often high as low. MgO's was about 3 eV too low, and that of an oxide of Al and Ti 1.5 eV too high. So a change in the barrier for electrons between insulators was no better than predicting none.", "caveats": ["By our own rule, a cell is partly crystallised if its cations' strongest Bragg peak is over half a perfect crystal's. Glassy ones have 0.15 to 0.4 of it, and some lie between.", "The hybrid's gaps of these glasses can miss those of real films by about 2 eV either way. Silica's is 9.9 eV against a measured 8.9 (Afanas'ev and Stesmans, 2000), and MgO's barriers on GaN are 2.3 eV for holes and 0.1 for electrons, against a measured 1.2 and 2.8 (Supardan and colleagues, 2019)."], "quench_ps": 14.1, "partly_crystallised": false, "density_g_cm3": 4.896, "optical_permittivity_zz": 3.727, "gap_ev": {"r2scan": 3.971, "hse06": 4.958, "dielectric_dependent_pbe0": 5.851, "dielectric_dependent_pbe0_with_vibrations": 5.569}, "cations": {"Be": {"anions_around": 3.75, "median_bond_angstrom": 1.66}, "Y": {"anions_around": 6.333, "median_bond_angstrom": 2.288}}, "largest_force_left_ev_angstrom": 0.046, "structure_from_learned_potential": {"lattice_angstrom": [[11.27, 0.0, 0.0], [0.0, 11.27, 0.0], [0.0, 0.0, 11.27]], "sites_fractional": [["O", 0.575, 0.2853, 0.5408], ["O", 0.2931, 0.5523, 0.2176], ["O", 0.6471, 0.6997, 0.4946], ["O", 0.7754, 0.4734, 0.1925], ["Y", 0.1784, 0.5017, 0.3605], ["Y", 0.6903, 0.5987, 0.0559], ["O", 0.1995, 0.7269, 0.8137], ["Y", 0.1714, 0.9145, 0.7702], ["Y", 0.9513, 0.7531, 0.1953], ["O", 0.1488, 0.5228, 0.9785], ["O", 0.6116, 0.9406, 0.2302], ["Y", 0.2054, 0.1937, 0.3289], ["O", 0.6782, 0.3945, 0.0033], ["O", 0.1513, 0.0301, 0.9303], ["O", 0.1612, 0.2745, 0.9729], ["Be", 0.6271, 0.8281, 0.1514], ["Y", 0.5262, 0.4233, 0.8803], ["O", 0.9707, 0.5358, 0.7962], ["Y", 0.9199, 0.3277, 0.2852], ["Y", 0.25, 0.4152, 0.0834], ["O", 0.2243, 0.2448, 0.7228], ["O", 0.829, 0.1442, 0.3199], ["Y", 0.9829, 0.0284, 0.3508], ["O", 0.7728, 0.8036, 0.7176], ["Y", 0.3728, 0.6661, 0.8525], ["Y", 0.4587, 0.6433, 0.5191], ["Y", 0.5038, 0.947, 0.9411], ["O", 0.8522, 0.2565, 0.1079], ["Be", 0.9651, 0.6443, 0.4125], ["O", 0.0781, 0.7062, 0.3471], ["O", 0.6255, 0.2821, 0.2187], ["Y", 0.136, 0.6241, 0.6555], ["Y", 0.2922, 0.1571, 0.8845], ["Be", 0.7272, 0.3502, 0.1288], ["Y", 0.7611, 0.0768, 0.1457], ["Y", 0.726, 0.8515, 0.3868], ["Y", 0.6771, 0.6481, 0.6874], ["O", 0.3753, 0.0569, 0.0407], ["Y", 0.7104, 0.5452, 0.3606], ["O", 0.4034, 0.1616, 0.2851], ["O", 0.6779, 0.5758, 0.8644], ["Y", 0.0094, 0.1579, 0.0051], ["Y", 0.4088, 0.6881, 0.1544], ["Y", 0.4934, 0.1989, 0.1048], ["Y", 0.2201, 0.8178, 0.4236], ["O", 0.8301, 0.1696, 0.6449], ["O", 0.864, 0.9417, 0.4779], ["O", 0.1018, 0.7926, 0.0843], ["O", 0.7447, 0.4638, 0.652], ["O", 0.4618, 0.567, 0.0029], ["O", 0.1001, 0.4172, 0.6143], ["O", 0.2695, 0.5962, 0.5123], ["O", 0.9825, 0.4998, 0.3808], ["O", 0.8628, 0.918, 0.2258], ["O", 0.6081, 0.704, 0.2104], ["Y", 0.9392, 0.8471, 0.6269], ["Y", 0.8087, 0.4237, 0.84], ["O", 0.8519, 0.0379, 0.9611], ["O", 0.8644, 0.6944, 0.0254], ["Y", 0.511, 0.9236, 0.6458], ["O", 0.3726, 0.8036, 0.996], ["O", 0.0882, 0.0883, 0.1786], ["O", 0.3012, 0.3437, 0.4288], ["O", 0.5035, 0.4728, 0.6709], ["Y", 0.8073, 0.8539, 0.9003], ["Y", 0.0469, 0.6797, 0.9329], ["O", 0.6447, 0.305, 0.778], ["O", 0.0476, 0.0144, 0.6642], ["O", 0.4, 0.3086, 0.9774], ["O", 0.9545, 0.6487, 0.5575], ["O", 0.5986, 0.0036, 0.4801], ["O", 0.631, 0.9844, 0.7901], ["O", 0.4092, 0.8391, 0.487], ["O", 0.6446, 0.8253, 0.0174], ["O", 0.5196, 0.5154, 0.383], ["O", 0.2767, 0.5065, 0.7662], ["Y", 0.3127, 0.3851, 0.6209], ["Y", 0.0271, 0.191, 0.6377], ["O", 0.3716, 0.9869, 0.7763], ["O", 0.4924, 0.7344, 0.708], ["O", 0.139, 0.8085, 0.5967], ["O", 0.6198, 0.1034, 0.0051], ["Y", 0.4951, 0.3275, 0.3747], ["O", 0.1886, 0.0013, 0.3827], ["Y", 0.2202, 0.9405, 0.1015], ["Y", 0.7304, 0.1707, 0.4874], ["Y", 0.7387, 0.1382, 0.8228], ["Be", 0.6164, 0.3762, 0.648], ["O", 0.338, 0.8479, 0.2459], ["O", 0.9457, 0.2748, 0.8338], ["O", 0.9867, 0.8309, 0.8226], ["O", 0.843, 0.692, 0.3483], ["Y", 0.9166, 0.4562, 0.5606], ["O", 0.7915, 0.3688, 0.4302], ["O", 0.0348, 0.2087, 0.4361], ["Y", 0.452, 0.9766, 0.3419], ["Y", 0.1114, 0.3985, 0.8293], ["O", 0.1324, 0.351, 0.2323]]}, "structure_after_r2scan": {"lattice_angstrom": [[11.194, -0.223, 0.243], [-0.223, 10.868, -0.149], [0.243, -0.149, 11.622]], "sites_fractional": [["O", 0.5854, 0.266, 0.5496], ["O", 0.2948, 0.5484, 0.2091], ["O", 0.6219, 0.703, 0.4965], ["O", 0.7963, 0.4902, 0.1758], ["Y", 0.195, 0.4772, 0.3581], ["Y", 0.6909, 0.5928, 0.0468], ["O", 0.1941, 0.7397, 0.8063], ["Y", 0.1721, 0.9277, 0.7605], ["Y", 0.9348, 0.7099, 0.1977], ["O", 0.1887, 0.525, 0.9202], ["O", 0.6121, 0.9174, 0.2547], ["Y", 0.2092, 0.1803, 0.3003], ["O", 0.6834, 0.3763, 0.9993], ["O", 0.1514, 0.0186, 0.9361], ["O", 0.1578, 0.2748, 0.9621], ["Be", 0.6304, 0.8093, 0.1687], ["Y", 0.5363, 0.4167, 0.8805], ["O", 0.9845, 0.5313, 0.7849], ["Y", 0.9234, 0.3295, 0.2722], ["Y", 0.2558, 0.4269, 0.0593], ["O", 0.2423, 0.2481, 0.726], ["O", 0.8232, 0.1297, 0.3191], ["Y", 0.9804, 0.0022, 0.3391], ["O", 0.7542, 0.8156, 0.7032], ["Y", 0.355, 0.659, 0.8488], ["Y", 0.4257, 0.6639, 0.5374], ["Y", 0.5011, 0.947, 0.9573], ["O", 0.8363, 0.2457, 0.1156], ["Be", 0.9557, 0.6627, 0.4194], ["O", 0.0302, 0.7862, 0.3594], ["O", 0.6078, 0.3399, 0.2267], ["Y", 0.129, 0.6272, 0.6433], ["Y", 0.2994, 0.1553, 0.8902], ["Be", 0.736, 0.3579, 0.1258], ["Y", 0.7596, 0.0462, 0.1611], ["Y", 0.7262, 0.8495, 0.405], ["Y", 0.6663, 0.6412, 0.6742], ["O", 0.3687, 0.0644, 0.0482], ["Y", 0.6803, 0.5366, 0.3453], ["O", 0.4166, 0.1509, 0.2894], ["O", 0.6849, 0.5768, 0.8565], ["Y", 0.0139, 0.1462, 0.0132], ["Y", 0.4075, 0.6921, 0.1505], ["Y", 0.4909, 0.2161, 0.1191], ["Y", 0.2072, 0.8307, 0.4262], ["O", 0.8983, 0.2521, 0.6046], ["O", 0.8602, 0.9699, 0.4927], ["O", 0.0962, 0.7544, 0.0905], ["O", 0.745, 0.46, 0.6404], ["O", 0.451, 0.5626, 0.995], ["O", 0.1141, 0.4107, 0.6016], ["O", 0.2431, 0.6354, 0.4675], ["O", 0.0047, 0.5218, 0.3627], ["O", 0.85, 0.886, 0.2308], ["O", 0.6014, 0.6753, 0.2108], ["Y", 0.9375, 0.8621, 0.6281], ["Y", 0.8147, 0.4276, 0.8127], ["O", 0.8521, 0.0225, 0.9828], ["O", 0.8594, 0.6935, 0.0141], ["Y", 0.5393, 0.9328, 0.6684], ["O", 0.3612, 0.8012, 0.0003], ["O", 0.0912, 0.062, 0.1776], ["O", 0.2962, 0.3158, 0.4346], ["O", 0.5098, 0.4434, 0.6993], ["Y", 0.7935, 0.8487, 0.8916], ["Y", 0.0433, 0.6793, 0.9205], ["O", 0.66, 0.2878, 0.7776], ["O", 0.0428, 0.0364, 0.6794], ["O", 0.4031, 0.3065, 0.9811], ["O", 0.9487, 0.6523, 0.5566], ["O", 0.6105, 0.002, 0.494], ["O", 0.6459, 0.9948, 0.8265], ["O", 0.3946, 0.8619, 0.5085], ["O", 0.6361, 0.8195, 0.037], ["O", 0.489, 0.4978, 0.4343], ["O", 0.3096, 0.5635, 0.6789], ["Y", 0.3364, 0.3806, 0.6153], ["Y", 0.0813, 0.1888, 0.5723], ["O", 0.3862, 0.9943, 0.7912], ["O", 0.4939, 0.7408, 0.7191], ["O", 0.1329, 0.8216, 0.6008], ["O", 0.6167, 0.0993, 0.0453], ["Y", 0.502, 0.3084, 0.3925], ["O", 0.1642, 0.0324, 0.4233], ["Y", 0.2164, 0.9188, 0.0913], ["Y", 0.7592, 0.1672, 0.498], ["Y", 0.7403, 0.1647, 0.9016], ["Be", 0.6224, 0.3562, 0.6563], ["O", 0.3303, 0.857, 0.255], ["O", 0.924, 0.2748, 0.8743], ["O", 0.9739, 0.8265, 0.8154], ["O", 0.8245, 0.6734, 0.364], ["Y", 0.9159, 0.4417, 0.5367], ["O", 0.7871, 0.3741, 0.408], ["O", 0.0351, 0.229, 0.3924], ["Y", 0.4605, 0.9729, 0.3639], ["Y", 0.0985, 0.3717, 0.8131], ["O", 0.1451, 0.3412, 0.2063]]}, "run_times": ["r²SCAN and HSE06 on the channel's crystal in our DFT code (4 atoms): 11 s on 16 vCPUs (Intel Xeon).", "melt, quench and vibrations of the glass with PET-MAD, 6 runs (98 atoms): 965 to 1,027 s each on 4 vCPUs (Intel Xeon).", "r²SCAN relaxation of the glass in our DFT code, 6 runs (98 atoms): 163 to 1,321 s each on 16 vCPUs (AMD EPYC, Intel Xeon).", "levels of the glass in our DFT code, once with HSE06 and twice with dielectric-dependent PBE0, 6 runs (98 atoms): 182 to 1,162 s each on 16 vCPUs (AMD EPYC, Intel Xeon).", "melt and quench of the insulator on the channel with PET-MAD, 10 runs (280 atoms): 864 to 1,283 s each on 16 vCPUs (AMD EPYC, Intel Xeon).", "r²SCAN relaxation of the stack in our DFT code, 10 runs (370 atoms): 314 to 1,028 s each on 16 vCPUs (AMD EPYC, Intel Xeon)."]}